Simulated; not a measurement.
{"series": "Light atoms in amorphous TiN", "what_changes": "the guest", "about": "These values are gathered from the members' own records, and the series may have further members that aren't given here. A pair of members is compared in the methods that have both. The methods disagree on it if two put it in opposite orders, each by more than any stated margin, and it's otherwise too close to tell if one is within that margin. Signs are counted likewise. A percentage is null where the mean size is within the margin. Agreement between methods doesn't show that they're right.", "quantities": [{"quantity": "the solution energy at a cell's lowest site, from the element's gas (or diamond, or α-boron), in eV", "methods_and_checks": ["Plane-wave PAW DFT in VASP 6.6.1, as means over periodic cells of 100 to 120 atoms that learned potentials quenched. The learned potential PET-MAD-S 1.6 mapped the guest's sites and hops. r²SCAN chose among them, and relaxed the lowest site and the highest saddle. PBEsol and RPBE are single points on those structures, scaled to their own volumes of the host, and may themselves prefer others. No value includes vibrations, and the search can miss a lower site or chain. Between the cells of one glass, the activation energy of diffusion has a standard deviation of about 15%. The solution energy's is 0.06 eV for H in alloys and 0.2 eV in nitrides and carbides (of a typical 0.4 eV), 0.2 to 0.3 eV for N, O and F (about 10%), 0.3 to 0.4 eV for B, C and Cl (35 to 50%), and 0.2, 0.45 and 0.7 eV for He, S and Ar (about 20%). Br's is 0.7 eV, as large as its typical value. A smaller difference between two hosts may be chance. This sort of case hasn't been checked against measurements. For H in metallic glasses, the same calculation mostly gave barriers that were too high, by 30 to 80%, and too low a D."], "members": [{"member": "H", "r²SCAN": -0.71, "PBEsol": -0.76, "RPBE": -0.46}, {"member": "He", "r²SCAN": 0.89, "PBEsol": 0.85, "RPBE": 1.03}, {"member": "B", "note": "Its record lists doubts.", "r²SCAN": -0.28, "PBEsol": -0.33, "RPBE": -0.1}, {"member": "C", "note": "The mean activation energies are over only 1 of the 2 cells. Its record lists doubts.", "r²SCAN": -0.71, "PBEsol": -0.35, "RPBE": -0.47}, {"member": "N", "note": "The chain is one on which the added N atom itself travels. Trading places with the host's own N wasn't searched, and may be easier. Its record lists doubts.", "r²SCAN": -2.39, "PBEsol": -2.22, "RPBE": -1.63}, {"member": "O", "note": "The mean activation energies are over only 1 of the 2 cells. Its record lists doubts.", "r²SCAN": -5.24, "PBEsol": -4.89, "RPBE": -4.38}, {"member": "F", "note": "Its record lists doubts.", "r²SCAN": -5.08, "PBEsol": -4.64, "RPBE": -4.31}, {"member": "S", "note": "Its record lists doubts.", "r²SCAN": -3.13, "PBEsol": -3.26, "RPBE": -2.44}, {"member": "Cl", "note": "Its record lists doubts.", "r²SCAN": -1.92, "PBEsol": -1.91, "RPBE": -1.23}, {"member": "Ar", "note": "The mean activation energies are over only 1 of the 2 cells. Its record lists doubts.", "r²SCAN": 2.44, "PBEsol": 2.24, "RPBE": 3.02}], "agreement": {"margin": 0.05, "all methods": {"on_each_member's_sign": {"agree": 10, "disagree": 0}, "on_each_pair's_order": {"agree": 43, "disagree": 0, "too_close_to_tell": 2}}, "PBEsol against r²SCAN": {"on_each_member's_sign": {"agree": 10, "disagree": 0}, "on_each_pair's_order": {"agree": 43, "disagree": 0, "too_close_to_tell": 2}, "mean_difference": 0.086, "mean_absolute_difference_as_percent_of_the_mean_size": 7.9, "mean_absolute_difference_in_changes_between_members_as_percent_of_their_mean_size": 9.1}, "RPBE against r²SCAN": {"on_each_member's_sign": {"agree": 10, "disagree": 0}, "on_each_pair's_order": {"agree": 44, "disagree": 0, "too_close_to_tell": 1}, "mean_difference": 0.516, "mean_absolute_difference_as_percent_of_the_mean_size": 22.6, "mean_absolute_difference_in_changes_between_members_as_percent_of_their_mean_size": 11.1}}}, {"quantity": "the activation energy of permeation: the highest saddle on the lowest endless chain, from the element's gas (or diamond, or α-boron), in eV", "methods_and_checks": ["Plane-wave PAW DFT in VASP 6.6.1, as means over periodic cells of 100 to 120 atoms that learned potentials quenched. The learned potential PET-MAD-S 1.6 mapped the guest's sites and hops. r²SCAN chose among them, and relaxed the lowest site and the highest saddle. PBEsol and RPBE are single points on those structures, scaled to their own volumes of the host, and may themselves prefer others. No value includes vibrations, and the search can miss a lower site or chain. Between the cells of one glass, the activation energy of diffusion has a standard deviation of about 15%. The solution energy's is 0.06 eV for H in alloys and 0.2 eV in nitrides and carbides (of a typical 0.4 eV), 0.2 to 0.3 eV for N, O and F (about 10%), 0.3 to 0.4 eV for B, C and Cl (35 to 50%), and 0.2, 0.45 and 0.7 eV for He, S and Ar (about 20%). Br's is 0.7 eV, as large as its typical value. A smaller difference between two hosts may be chance. This sort of case hasn't been checked against measurements. For H in metallic glasses, the same calculation mostly gave barriers that were too high, by 30 to 80%, and too low a D."], "members": [{"member": "H", "r²SCAN": 1.3, "PBEsol": 1.01, "RPBE": 1.4}, {"member": "He", "r²SCAN": 3.05, "PBEsol": 2.89, "RPBE": 3.09}, {"member": "B", "note": "Its record lists doubts.", "r²SCAN": 2.35, "PBEsol": 2.13, "RPBE": 2.22}, {"member": "C", "note": "The mean activation energies are over only 1 of the 2 cells. Its record lists doubts.", "r²SCAN": 3.28, "PBEsol": 3.34, "RPBE": 3.05}, {"member": "N", "note": "The chain is one on which the added N atom itself travels. Trading places with the host's own N wasn't searched, and may be easier. Its record lists doubts.", "r²SCAN": 1.25, "PBEsol": 1.06, "RPBE": 1.64}, {"member": "O", "note": "The mean activation energies are over only 1 of the 2 cells. Its record lists doubts.", "r²SCAN": -1.64, "PBEsol": -1.41, "RPBE": -0.96}, {"member": "F", "note": "Its record lists doubts.", "r²SCAN": -1.68, "PBEsol": -1.29, "RPBE": -1.02}, {"member": "S", "note": "Its record lists doubts.", "r²SCAN": 1.82, "PBEsol": 1.6, "RPBE": 2.09}, {"member": "Cl", "note": "Its record lists doubts.", "r²SCAN": 2.19, "PBEsol": 2.15, "RPBE": 2.58}, {"member": "Ar", "note": "The mean activation energies are over only 1 of the 2 cells. Its record lists doubts.", "r²SCAN": 7.55, "PBEsol": 7.06, "RPBE": 7.67}], "agreement": {"margin": 0.05, "all methods": {"on_each_member's_sign": {"agree": 10, "disagree": 0}, "on_each_pair's_order": {"agree": 41, "disagree": 2, "too_close_to_tell": 2}}, "PBEsol against r²SCAN": {"on_each_member's_sign": {"agree": 10, "disagree": 0}, "on_each_pair's_order": {"agree": 42, "disagree": 0, "too_close_to_tell": 3}, "mean_difference": -0.093, "mean_absolute_difference_as_percent_of_the_mean_size": 8.8, "mean_absolute_difference_in_changes_between_members_as_percent_of_their_mean_size": 10.4}, "RPBE against r²SCAN": {"on_each_member's_sign": {"agree": 10, "disagree": 0}, "on_each_pair's_order": {"agree": 41, "disagree": 1, "too_close_to_tell": 3}, "mean_difference": 0.229, "mean_absolute_difference_as_percent_of_the_mean_size": 11.5, "mean_absolute_difference_in_changes_between_members_as_percent_of_their_mean_size": 12.7}}}, {"quantity": "the activation energy of diffusion: the highest saddle on the lowest endless chain, over the lowest site, in eV", "methods_and_checks": ["Plane-wave PAW DFT in VASP 6.6.1, as means over periodic cells of 100 to 120 atoms that learned potentials quenched. The learned potential PET-MAD-S 1.6 mapped the guest's sites and hops. r²SCAN chose among them, and relaxed the lowest site and the highest saddle. PBEsol and RPBE are single points on those structures, scaled to their own volumes of the host, and may themselves prefer others. No value includes vibrations, and the search can miss a lower site or chain. Between the cells of one glass, the activation energy of diffusion has a standard deviation of about 15%. The solution energy's is 0.06 eV for H in alloys and 0.2 eV in nitrides and carbides (of a typical 0.4 eV), 0.2 to 0.3 eV for N, O and F (about 10%), 0.3 to 0.4 eV for B, C and Cl (35 to 50%), and 0.2, 0.45 and 0.7 eV for He, S and Ar (about 20%). Br's is 0.7 eV, as large as its typical value. A smaller difference between two hosts may be chance. This sort of case hasn't been checked against measurements. For H in metallic glasses, the same calculation mostly gave barriers that were too high, by 30 to 80%, and too low a D."], "members": [{"member": "H", "r²SCAN": 2.01, "PBEsol": 1.77, "RPBE": 1.87}, {"member": "He", "r²SCAN": 2.16, "PBEsol": 2.04, "RPBE": 2.05}, {"member": "B", "note": "Its record lists doubts.", "r²SCAN": 2.63, "PBEsol": 2.46, "RPBE": 2.32}, {"member": "C", "note": "The mean activation energies are over only 1 of the 2 cells. Its record lists doubts.", "r²SCAN": 3.93, "PBEsol": 3.47, "RPBE": 3.32}, {"member": "N", "note": "The chain is one on which the added N atom itself travels. Trading places with the host's own N wasn't searched, and may be easier. Its record lists doubts.", "r²SCAN": 3.64, "PBEsol": 3.28, "RPBE": 3.27}, {"member": "O", "note": "The mean activation energies are over only 1 of the 2 cells. Its record lists doubts.", "r²SCAN": 3.47, "PBEsol": 3.39, "RPBE": 3.32}, {"member": "F", "note": "Its record lists doubts.", "r²SCAN": 3.4, "PBEsol": 3.34, "RPBE": 3.29}, {"member": "S", "note": "Its record lists doubts.", "r²SCAN": 4.95, "PBEsol": 4.86, "RPBE": 4.53}, {"member": "Cl", "note": "Its record lists doubts.", "r²SCAN": 4.11, "PBEsol": 4.05, "RPBE": 3.81}, {"member": "Ar", "note": "The mean activation energies are over only 1 of the 2 cells. Its record lists doubts.", "r²SCAN": 5.33, "PBEsol": 5.07, "RPBE": 4.91}], "agreement": {"margin": 0.05, "all methods": {"on_each_member's_sign": {"agree": 10, "disagree": 0}, "on_each_pair's_order": {"agree": 39, "disagree": 2, "too_close_to_tell": 4}}, "PBEsol against r²SCAN": {"on_each_member's_sign": {"agree": 10, "disagree": 0}, "on_each_pair's_order": {"agree": 42, "disagree": 2, "too_close_to_tell": 1}, "mean_difference": -0.19, "mean_absolute_difference_as_percent_of_the_mean_size": 5.3, "mean_absolute_difference_in_changes_between_members_as_percent_of_their_mean_size": 12.1}, "RPBE against r²SCAN": {"on_each_member's_sign": {"agree": 10, "disagree": 0}, "on_each_pair's_order": {"agree": 39, "disagree": 0, "too_close_to_tell": 6}, "mean_difference": -0.294, "mean_absolute_difference_as_percent_of_the_mean_size": 8.3, "mean_absolute_difference_in_changes_between_members_as_percent_of_their_mean_size": 14.9}}}]}